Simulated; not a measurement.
{"material": "amorphous SiO₂/largely crystalline HfO₂ with an oxide layer of 75% Mo and 25% Pb", "family": "dipole layers between amorphous silica and largely crystalline hafnia", "design": {"dopant": "Mo", "codopant": "Pb", "share": 25}, "added_cations_1e14_per_cm2": {"Mo": 5.44, "Pb": 1.81}, "method": "Learned potentials made this structure. NEP89 quenched the two films, and PET-MAD relaxed them, and then, with every mass set to 25 u, melted the middle of the stack at 5000 K, held it at 3200 K for 4.5 ps, cooled it to 1400 K in 9 ps and then to 100 K, and relaxed it. r²SCAN at 500 eV (PAW, Γ point, dipole correction) then relaxed it for up to 12 steps, towards 0.12 eV/Å. Atoms tagged 0 stayed where the potentials put them, and those tagged 2 moved as one body. The undoped stacks' and crystalline oxides' values were calculated beforehand in the DFT code, with the same PAW files. A threshold shift is the vacuum step of a blank, which is the same stack with a layer of HfO₂, less this stack's.", "check_against_measurements": "This method missed its check: for six elements, differences between mean shifts were 0.32 V off, where 0.25 was allowed and predicting no change gives 0.44. That supports a large change's direction, and not its size. The other quantities are unchecked. No measured shift was compared for Mo. No measured shift was compared for Pb.", "limits": "There is no silicon channel, gate metal or fixed charge, and the layer was put at the interface by hand. The potentials have no explicit long-range electrostatics. PET-MAD's energies favour large dipoles more than r²SCAN's do, so it probably exaggerates differences between layers. The slab's free faces can set its gap. The melt's height is fixed by an assumed volume for each oxide, which the added thickness mostly repeats.", "note": "This is one small glass. Its step scatters from glass to glass by 0.6 to 1.2 V, depending on the layer, so only the mean of many is a prediction. A state's shares are as the DFT code divides it among the atoms, and another division would give other shares.", "zero_of_the_shifts": "The blank only adds HfO₂ to HfO₂, which should shift nothing, yet its vacuum step lies 0.26 ± 0.05 V from that of the stack with no layer, for an unknown cause. So the zero of these shifts is unsure by about that much, and those from the blank were mostly more negative than the measured ones.", "threshold_shift_of_all_cells_V": {"mean": -0.467, "standard_error": 0.072, "cells": 124, "mean_from_the_stack_with_no_layer": -0.209}, "r2SCAN": {"vacuum_step_hafnia_less_silica_eV": -0.261, "slab_gap_eV": 2.346, "highest_filled_state_shares": {"O": 0.94, "Si": 0.0, "Hf": 0.05, "Pb": 0.01, "Mo": 0.0}, "lowest_empty_state_shares": {"O": 0.38, "Si": 0.0, "Hf": 0.02, "Pb": 0.02, "Mo": 0.58}, "threshold_shift_V": -0.193, "largest_force_left_eV_per_angstrom": 0.982, "dopants": {"Mo": {"effective_coordination_number": 3.91, "oxygen_bond_angstrom": 1.777, "share_of_its_oxygens_on_Si": 0.09, "share_of_its_oxygens_on_Hf": 0.39}, "Pb": {"effective_coordination_number": 4.23, "oxygen_bond_angstrom": 2.46, "share_of_its_oxygens_on_Si": 0.0, "share_of_its_oxygens_on_Hf": 0.71}}, "Si_O_Si_bridges": 47, "oxygens_on_one_Si": 2, "O_O_bonds": 0}, "structure_from_the_learned_potentials": {"cell_angstrom": [10.5, 10.5, 31.0], "elements": "O O Si Si Si O O O Si O O Si O O Si O Si O Si Si O O O O O Si O Si O O O O Si O Si Si O O Si O O O O Si O O O O O O Si O O Si O O O O O O Si O Si O Si Si O O O Si Si O O O O O O O Hf O O Hf O Hf O Hf Hf O Hf O Hf Hf O O Hf O O O Hf O O O O O O Hf O O Hf O O Hf O O Hf O Hf O Hf O Hf Hf Hf O Hf O Hf O O O Hf O O O O O O O O O Hf O O Hf O O Pb O O O Mo Mo O O O O O O Mo O O O Mo O Mo Mo O O O Pb O O", "tags": "1110001110011001101110100001111000000010001001111010111100111110101110002211112111212211122112112221222112211121111121111221221112121211221111121111111111111111111111111111", "positions_angstrom": [[0.526, 1.824, 19.992], [9.501, 0.983, 10.535], [0.811, 6.426, 11.023], [5.177, 0.056, 6.971], [10.236, 8.836, 7.357], [8.065, 0.122, 8.67], [5.846, 2.273, 12.835], [0.464, 9.784, 12.696], [6.541, 0.828, 12.522], [1.141, 4.42, 7.75], [4.697, 5.555, 5.79], [1.199, 3.282, 11.626], [6.017, 2.283, 18.209], [2.021, 5.082, 5.386], [1.091, 3.98, 6.184], [1.667, 7.674, 11.613], [4.664, 9.036, 12.398], [6.965, 6.523, 6.934], [9.104, 10.108, 9.77], [4.823, 4.772, 9.596], [1.111, 6.405, 9.438], [5.476, 10.496, 8.534], [8.079, 6.865, 9.314], [4.266, 1.364, 6.572], [8.49, 2.088, 6.941], [3.159, 6.142, 5.916], [2.283, 10.496, 5.6], [5.132, 0.175, 10.066], [1.145, 4.913, 11.527], [8.168, 0.996, 12.776], [5.167, 6.13, 10.43], [9.384, 10.019, 6.561], [2.674, 8.983, 6.114], [4.204, 9.258, 6.691], [2.622, 1.268, 6.584], [8.585, 3.684, 6.597], [8.774, 4.814, 7.778], [2.877, 6.382, 7.503], [2.315, 1.083, 9.772], [6.706, 0.15, 6.365], [2.934, 7.616, 5.232], [1.292, 8.655, 6.946], [3.085, 5.608, 14.051], [8.154, 0.487, 7.092], [1.854, 2.555, 6.006], [8.494, 9.044, 10.821], [3.208, 4.686, 9.43], [7.514, 6.667, 20.606], [5.381, 3.539, 10.483], [9.471, 7.399, 7.164], [6.284, 3.48, 11.831], [7.084, 4.106, 6.007], [7.268, 7.037, 11.81], [8.938, 1.992, 11.686], [4.775, 9.256, 10.784], [4.931, 7.474, 12.726], [10.009, 3.853, 5.751], [5.543, 4.683, 8.154], [1.806, 10.219, 10.532], [9.772, 6.738, 11.328], [8.421, 7.424, 10.786], [3.637, 5.362, 17.999], [1.786, 9.277, 11.864], [2.164, 1.002, 8.144], [5.812, 6.374, 11.91], [2.068, 5.464, 8.567], [10.266, 2.763, 12.19], [3.876, 1.19, 10.174], [7.838, 3.166, 11.372], [8.352, 6.4, 7.796], [6.032, 5.204, 6.68], [10.206, 9.215, 8.937], [9.333, 3.271, 24.123], [1.827, 10.131, 23.504], [9.573, 1.658, 22.053], [4.224, 0.142, 19.05], [2.132, 10.192, 20.588], [2.292, 6.791, 19.901], [3.27, 8.532, 23.953], [1.082, 4.6, 19.891], [4.264, 7.938, 18.24], [1.09, 6.613, 21.61], [9.912, 8.615, 25.768], [5.894, 3.678, 22.967], [1.858, 1.536, 25.429], [3.039, 1.495, 23.766], [5.053, 1.688, 20.105], [4.972, 5.64, 22.949], [5.982, 9.078, 18.601], [4.087, 3.313, 23.919], [8.644, 1.352, 23.919], [0.576, 0.044, 21.814], [0.94, 4.224, 17.429], [6.768, 4.687, 24.664], [5.935, 10.374, 22.824], [9.17, 3.097, 16.614], [9.724, 6.965, 23.882], [7.17, 7.678, 25.694], [5.895, 6.551, 24.743], [6.901, 0.878, 20.539], [9.838, 10.106, 23.628], [1.462, 3.487, 23.63], [1.939, 8.583, 25.583], [6.754, 1.874, 23.275], [6.219, 10.307, 16.986], [0.584, 6.858, 25.343], [1.681, 6.747, 23.644], [1.833, 1.708, 22.153], [5.859, 7.187, 21.734], [2.513, 4.862, 21.859], [1.85, 4.962, 25.652], [2.124, 0.988, 18.987], [7.572, 4.446, 22.18], [1.066, 1.514, 17.253], [8.78, 1.453, 20.046], [7.536, 9.001, 22.119], [8.677, 5.175, 23.884], [7.91, 8.926, 19.077], [0.735, 3.372, 21.584], [3.264, 2.692, 19.544], [3.388, 4.861, 19.922], [2.981, 5.108, 23.944], [0.47, 3.32, 25.324], [5.504, 3.604, 20.85], [8.34, 8.474, 24.289], [9.854, 1.354, 25.611], [3.226, 8.613, 19.975], [10.261, 5.062, 22.212], [6.391, 4.84, 18.23], [7.337, 10.268, 24.287], [8.825, 8.312, 20.736], [9.874, 5.145, 25.664], [6.525, 7.478, 17.53], [5.354, 8.323, 23.506], [7.358, 6.803, 23.297], [3.085, 8.02, 21.99], [3.9, 6.698, 25.004], [4.265, 10.455, 24.191], [4.985, 6.05, 20.301], [9.762, 10.112, 20.219], [7.179, 4.71, 20.138], [3.466, 3.199, 15.464], [0.813, 4.048, 14.862], [0.646, 10.204, 25.217], [8.937, 9.799, 15.08], [0.724, 6.948, 17.369], [9.884, 9.368, 17.692], [1.92, 9.474, 18.235], [6.411, 0.722, 10.89], [1.551, 2.421, 10.297], [5.317, 6.082, 17.499], [0.181, 5.733, 18.55], [2.398, 2.996, 12.698], [1.081, 9.641, 15.447], [0.19, 8.42, 21.791], [3.132, 9.456, 12.779], [7.018, 2.028, 15.493], [6.031, 4.904, 12.585], [10.413, 10.364, 14.403], [10.149, 6.845, 19.965], [5.242, 5.842, 15.838], [5.271, 8.839, 20.623], [2.56, 4.014, 14.281], [8.598, 3.395, 19.867], [7.031, 1.405, 17.06], [0.322, 2.935, 16.375], [9.09, 5.392, 18.104], [8.606, 0.992, 17.982], [5.735, 10.054, 13.135], [2.622, 8.093, 16.549], [0.086, 1.589, 14.745], [4.548, 1.159, 21.97]]}, "structure_after_r2SCAN": {"cell_angstrom": [10.5, 10.5, 31.0], "elements": "O O Si Si Si O O O Si O O Si O O Si O Si O Si Si O O O O O Si O Si O O O O Si O Si Si O O Si O O O O Si O O O O O O Si O O Si O O O O O O Si O Si O Si Si O O O Si Si O O O O O O O Hf O O Hf O Hf O Hf Hf O Hf O Hf Hf O O Hf O O O Hf O O O O O O Hf O O Hf O O Hf O O Hf O Hf O Hf O Hf Hf Hf O Hf O Hf O O O Hf O O O O O O O O O Hf O O Hf O O Pb O O O Mo Mo O O O O O O Mo O O O Mo O Mo Mo O O O Pb O O", "tags": "1110001110011001101110100001111000000010001001111010111100111110101110002211112111212211122112112221222112211121111121111221221112121211221111121111111111111111111111111111", "positions_angstrom": [[0.482, 0.993, 20.811], [9.507, 0.957, 10.563], [0.837, 6.382, 11.064], [5.177, 0.056, 6.971], [10.236, 8.836, 7.357], [8.065, 0.122, 8.67], [5.847, 2.256, 12.816], [0.605, 9.685, 12.945], [6.537, 0.808, 12.508], [1.141, 4.42, 7.75], [4.697, 5.555, 5.79], [1.204, 3.238, 11.708], [5.869, 1.586, 19.128], [2.021, 5.082, 5.386], [1.091, 3.98, 6.184], [1.692, 7.652, 11.612], [4.705, 8.994, 12.39], [6.965, 6.523, 6.934], [9.101, 10.1, 9.776], [4.827, 4.756, 9.598], [1.099, 6.355, 9.469], [5.476, 10.496, 8.534], [8.102, 6.848, 9.32], [4.266, 1.364, 6.572], [8.49, 2.088, 6.941], [3.159, 6.142, 5.916], [2.283, 10.496, 5.6], [5.122, 0.139, 10.068], [1.188, 4.88, 11.612], [8.139, 0.982, 12.787], [5.192, 6.11, 10.424], [9.384, 10.019, 6.561], [2.674, 8.983, 6.114], [4.204, 9.258, 6.691], [2.622, 1.268, 6.584], [8.585, 3.684, 6.597], [8.774, 4.814, 7.778], [2.877, 6.382, 7.503], [2.285, 1.066, 9.798], [6.706, 0.15, 6.365], [2.934, 7.616, 5.232], [1.292, 8.655, 6.946], [3.597, 5.015, 14.277], [8.154, 0.487, 7.092], [1.854, 2.555, 6.006], [8.515, 9.022, 10.821], [3.213, 4.686, 9.424], [7.401, 5.844, 21.472], [5.389, 3.516, 10.473], [9.471, 7.399, 7.164], [6.308, 3.455, 11.814], [7.084, 4.106, 6.007], [7.287, 7.024, 11.806], [8.944, 1.954, 11.73], [4.811, 9.202, 10.771], [4.951, 7.429, 12.726], [10.009, 3.853, 5.751], [5.543, 4.683, 8.154], [1.742, 10.226, 10.603], [9.793, 6.706, 11.35], [8.452, 7.401, 10.794], [3.573, 4.59, 18.89], [1.811, 9.251, 11.922], [2.164, 1.002, 8.144], [5.84, 6.344, 11.904], [2.068, 5.464, 8.567], [10.262, 2.723, 12.264], [3.85, 1.129, 10.192], [7.86, 3.136, 11.363], [8.352, 6.4, 7.796], [6.032, 5.204, 6.68], [10.206, 9.215, 8.937], [9.288, 2.414, 25.005], [1.782, 9.274, 24.386], [9.542, 0.806, 22.916], [4.122, -0.639, 19.941], [2.006, 9.263, 21.36], [2.139, 5.99, 20.798], [3.225, 7.675, 24.835], [1.003, 3.753, 20.71], [4.127, 7.195, 19.139], [0.948, 5.74, 22.511], [9.867, 7.758, 26.65], [5.854, 2.83, 23.868], [1.813, 0.68, 26.311], [2.994, 0.638, 24.648], [4.995, 0.897, 21.012], [4.922, 4.785, 23.842], [5.894, 8.336, 19.452], [4.042, 2.456, 24.801], [8.6, 0.495, 24.8], [0.518, -0.832, 22.671], [1.03, 3.709, 18.174], [6.724, 3.831, 25.546], [5.889, 9.516, 23.728], [9.67, 2.223, 16.922], [9.679, 6.108, 24.764], [7.126, 6.821, 26.576], [5.85, 5.695, 25.624], [6.85, 0.068, 21.318], [9.793, 9.25, 24.51], [1.418, 2.63, 24.512], [1.894, 7.726, 26.465], [6.718, 1.018, 24.141], [6.183, 9.601, 17.866], [0.54, 6.001, 26.225], [1.636, 5.89, 24.526], [1.789, 0.827, 23.005], [5.787, 6.354, 22.628], [2.421, 4.033, 22.726], [1.806, 4.105, 26.534], [2.09, 0.212, 19.813], [7.523, 3.618, 23.073], [1.543, 1.049, 17.994], [8.758, 0.646, 20.896], [7.492, 8.163, 22.981], [8.633, 4.318, 24.766], [7.822, 8.116, 19.893], [0.708, 2.506, 22.442], [3.209, 1.916, 20.477], [3.282, 4.058, 20.793], [2.937, 4.251, 24.826], [0.425, 2.463, 26.206], [5.475, 2.793, 21.758], [8.296, 7.618, 25.171], [9.809, 0.498, 26.493], [3.211, 7.735, 20.957], [10.205, 4.173, 23.098], [6.359, 4.139, 19.149], [7.293, 9.411, 25.169], [8.729, 7.491, 21.552], [9.829, 4.289, 26.546], [6.354, 6.767, 18.31], [5.31, 7.466, 24.388], [7.309, 5.962, 24.18], [3.099, 7.162, 22.896], [3.855, 5.841, 25.886], [4.221, 9.599, 25.073], [4.819, 5.281, 21.21], [9.682, 9.283, 21.061], [7.139, 3.876, 21.054], [4.085, 2.458, 15.143], [1.478, 3.589, 15.608], [0.601, 9.348, 26.099], [9.314, 9.92, 15.29], [0.531, 6.355, 18.336], [9.828, 8.645, 18.367], [1.613, 8.913, 18.822], [6.396, 0.705, 10.877], [1.55, 2.42, 10.335], [5.231, 5.307, 18.378], [0.126, 4.947, 19.398], [2.33, 2.816, 12.8], [1.23, 8.711, 15.7], [0.094, 7.562, 22.648], [3.189, 9.433, 12.773], [6.974, 1.456, 16.474], [6.084, 4.88, 12.564], [10.946, 9.982, 14.796], [9.974, 5.898, 20.894], [5.14, 4.973, 16.737], [5.235, 8.036, 21.513], [2.931, 3.469, 14.45], [8.571, 2.597, 20.786], [6.927, 0.738, 17.985], [0.839, 2.374, 16.975], [9.103, 4.476, 18.872], [8.554, 0.429, 18.81], [5.77, 10.014, 13.12], [2.475, 7.348, 17.404], [1.115, 1.042, 15.311], [4.509, 0.324, 22.866]]}, "run_times": ["melt and quench of 2 cells with the learned potential PET-MAD, 64 runs (172 atoms): 2,298 to 9,386 s each on 4 vCPUs (AMD EPYC, Intel Xeon).", "r²SCAN relaxation, 128 runs (172 atoms): 112 to 1,208 s each on 16 vCPUs (AMD EPYC, Intel Xeon).", "HSE06 single point, 4 runs (172 atoms): 526 to 946 s each on 16 vCPUs (AMD EPYC, Intel Xeon)."]}